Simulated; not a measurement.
{"formula": "CsHf2(AsO4)3", "space_group": "R-3c", "property": "infrared spectrum", "method": {"name": "r²SCAN, from the harmonic vibrations at Γ and the Born charges", "program": "dft", "known_error": "In our tests of r²SCAN on 200 measured infrared and Raman lines of 41 crystals, half of the frequencies were within 1.6% and nine in ten within 7%, soft ones worst, but no intensity was compared with a measurement."}, "notes": ["By symmetry, the optical modes are 8A1g + 17Eg, seen in Raman spectra alone; 9A2u + 18Eu, seen in infrared spectra alone; and 9A1u + 9A2g, seen in neither.", "Only a few kinds of bond are examined in naming a mode's motion, so it may also stretch others.", "The lines are at their harmonic, transverse frequencies. Stability away from Γ wasn't calculated. Intensities are areas, averaged over directions and for a mole of the formula as it's written. A relative one has the largest as 100, and is null where symmetry forbids the line. Brackets give the direction of the field that is absorbed. Only the main shares of the kinetic energy are given.", "The values leave out spin–orbit coupling.", "The remaining notes are on the crystal's structure and ground state.", "The gap in r²SCAN is typically 20 to 30% too narrow, by our tests."], "structure": {"cell": {"a": 8.869, "c": 25.742}, "sites": [["Cs", "6b", 0, 0, 0], ["Hf", "12c", 0, 0, 0.1514], ["As", "18e", 0.2763, 0, 0.25], ["O", "36f", 0.0317, 0.1993, 0.8964], ["O", "36f", 0.0751, 0.2136, 0.1995]], "relaxed_in": "r²SCAN", "starting_structure": "a calculated one from the Materials Cloud three-dimensional crystals database, as copied in the data set Massive Atomic Diversity"}, "values": {"infrared_active_lines": 27, "strongest_line_cm-1": 819, "its_intensity_km_per_mol": 5810, "total_intensity_km_per_mol": 16230, "highest_polar_longitudinal_frequency_cm-1": 1003, "lines": [{"frequency_cm-1": 38, "symmetry": "Eu (⊥ c)", "relative_intensity": 0, "raman_active": false, "kinetic_energy": "Cs 95%"}, {"frequency_cm-1": 41, "symmetry": "A2g", "relative_intensity": null, "raman_active": false, "kinetic_energy": "O 89%", "motion": "turns AsO₄ groups"}, {"frequency_cm-1": 47, "symmetry": "Eu (⊥ c)", "relative_intensity": 0, "raman_active": false, "kinetic_energy": "Cs 86%"}, {"frequency_cm-1": 75, "symmetry": "Eg", "relative_intensity": null, "raman_active": true, "kinetic_energy": "O 74%, As 25%"}, {"frequency_cm-1": 87, "symmetry": "A1u", "relative_intensity": null, "raman_active": false, "kinetic_energy": "Cs 91%"}, {"frequency_cm-1": 94, "symmetry": "Eg", "relative_intensity": null, "raman_active": true, "kinetic_energy": "Hf 75%"}, {"frequency_cm-1": 95, "symmetry": "A1g", "relative_intensity": null, "raman_active": true, "kinetic_energy": "Hf 67%, As 21%"}, {"frequency_cm-1": 99, "symmetry": "A2u (∥ c)", "relative_intensity": 0, "raman_active": false, "kinetic_energy": "Cs 79%"}, {"frequency_cm-1": 99, "symmetry": "Eu (⊥ c)", "relative_intensity": 0, "raman_active": false, "kinetic_energy": "O 52%, Hf 34%"}, {"frequency_cm-1": 110, "symmetry": "Eg", "relative_intensity": null, "raman_active": true, "kinetic_energy": "O 73%, As 16%"}, {"frequency_cm-1": 112, "symmetry": "A2u (∥ c)", "relative_intensity": 0, "raman_active": false, "kinetic_energy": "O 78%, As 20%"}, {"frequency_cm-1": 121, "symmetry": "Eu (⊥ c)", "relative_intensity": 0, "raman_active": false, "kinetic_energy": "O 38%, As 35%, Hf 25%"}, {"frequency_cm-1": 121, "symmetry": "A2g", "relative_intensity": null, "raman_active": false, "kinetic_energy": "Hf 47%, As 34%, O 18%"}, {"frequency_cm-1": 134, "symmetry": "A1g", "relative_intensity": null, "raman_active": true, "kinetic_energy": "O 74%, As 21%", "motion": "turns AsO₄ groups"}, {"frequency_cm-1": 136, "symmetry": "A2u (∥ c)", "relative_intensity": 0, "raman_active": false, "kinetic_energy": "O 67%, As 25%"}, {"frequency_cm-1": 136, "symmetry": "Eg", "relative_intensity": null, "raman_active": true, "kinetic_energy": "Hf 46%, O 34%, As 20%"}, {"frequency_cm-1": 146, "symmetry": "Eg", "relative_intensity": null, "raman_active": true, "kinetic_energy": "O 65%, As 30%", "motion": "shifts AsO₄ groups"}, {"frequency_cm-1": 152, "symmetry": "A1u", "relative_intensity": null, "raman_active": false, "kinetic_energy": "O 64%, As 32%"}, {"frequency_cm-1": 162, "symmetry": "A2g", "relative_intensity": null, "raman_active": false, "kinetic_energy": "O 65%, As 19%, Hf 16%"}, {"frequency_cm-1": 182, "symmetry": "Eu (⊥ c)", "relative_intensity": 11, "raman_active": false, "kinetic_energy": "O 65%, Hf 26%"}, {"frequency_cm-1": 185, "symmetry": "A1u", "relative_intensity": null, "raman_active": false, "kinetic_energy": "Hf 81%"}, {"frequency_cm-1": 192, "symmetry": "Eu (⊥ c)", "relative_intensity": 0, "raman_active": false, "kinetic_energy": "O 70%, As 17%"}, {"frequency_cm-1": 194, "symmetry": "Eu (⊥ c)", "relative_intensity": 1, "raman_active": false, "kinetic_energy": "O 71%, Hf 26%", "motion": "turns AsO₄ groups"}, {"frequency_cm-1": 203, "symmetry": "A2g", "relative_intensity": null, "raman_active": false, "kinetic_energy": "O 50%, As 29%, Hf 20%"}, {"frequency_cm-1": 207, "symmetry": "A2u (∥ c)", "relative_intensity": 13, "raman_active": false, "kinetic_energy": "O 64%, Hf 31%"}, {"frequency_cm-1": 207, "symmetry": "Eg", "relative_intensity": null, "raman_active": true, "kinetic_energy": "O 61%, Hf 30%"}, {"frequency_cm-1": 232, "symmetry": "A1g", "relative_intensity": null, "raman_active": true, "kinetic_energy": "O 83%, Hf 16%"}, {"frequency_cm-1": 241, "symmetry": "A1u", "relative_intensity": null, "raman_active": false, "kinetic_energy": "O 91%"}, {"frequency_cm-1": 244, "symmetry": "Eu (⊥ c)", "relative_intensity": 0, "raman_active": false, "kinetic_energy": "O 78%, As 20%"}, {"frequency_cm-1": 263, "symmetry": "Eg", "relative_intensity": null, "raman_active": true, "kinetic_energy": "O 83%"}, {"frequency_cm-1": 271, "symmetry": "Eu (⊥ c)", "relative_intensity": 21, "raman_active": false, "kinetic_energy": "O 79%"}, {"frequency_cm-1": 275, "symmetry": "Eg", "relative_intensity": null, "raman_active": true, "kinetic_energy": "O 66%, As 21%"}, {"frequency_cm-1": 285, "symmetry": "A2u (∥ c)", "relative_intensity": 17, "raman_active": false, "kinetic_energy": "O 92%", "motion": "turns AsO₄ groups"}, {"frequency_cm-1": 292, "symmetry": "Eu (⊥ c)", "relative_intensity": 2, "raman_active": false, "kinetic_energy": "O 88%", "motion": "bends AsO₄ groups"}, {"frequency_cm-1": 300, "symmetry": "Eg", "relative_intensity": null, "raman_active": true, "kinetic_energy": "O 89%", "motion": "bends AsO₄ groups"}, {"frequency_cm-1": 319, "symmetry": "A2g", "relative_intensity": null, "raman_active": false, "kinetic_energy": "O 57%, As 41%"}, {"frequency_cm-1": 342, "symmetry": "A1u", "relative_intensity": null, "raman_active": false, "kinetic_energy": "O 85%", "motion": "bends AsO₄ groups"}, {"frequency_cm-1": 345, "symmetry": "A1g", "relative_intensity": null, "raman_active": true, "kinetic_energy": "O 98%", "motion": "bends AsO₄ groups"}, {"frequency_cm-1": 349, "symmetry": "Eu (⊥ c)", "relative_intensity": 3, "raman_active": false, "kinetic_energy": "O 62%, As 36%", "motion": "bends AsO₄ groups"}, {"frequency_cm-1": 353, "symmetry": "A2u (∥ c)", "relative_intensity": 1, "raman_active": false, "kinetic_energy": "As 55%, O 35%", "motion": "bends AsO₄ groups"}, {"frequency_cm-1": 358, "symmetry": "Eg", "relative_intensity": null, "raman_active": true, "kinetic_energy": "O 63%, As 36%", "motion": "bends AsO₄ groups"}, {"frequency_cm-1": 362, "symmetry": "Eu (⊥ c)", "relative_intensity": 7, "raman_active": false, "kinetic_energy": "O 69%, As 29%", "motion": "bends AsO₄ groups"}, {"frequency_cm-1": 371, "symmetry": "Eu (⊥ c)", "relative_intensity": 0, "raman_active": false, "kinetic_energy": "O 75%, As 20%", "motion": "bends AsO₄ groups"}, {"frequency_cm-1": 373, "symmetry": "A1g", "relative_intensity": null, "raman_active": true, "kinetic_energy": "O 63%, As 28%", "motion": "bends AsO₄ groups"}, {"frequency_cm-1": 374, "symmetry": "Eg", "relative_intensity": null, "raman_active": true, "kinetic_energy": "O 96%", "motion": "bends AsO₄ groups"}, {"frequency_cm-1": 379, "symmetry": "A1u", "relative_intensity": null, "raman_active": false, "kinetic_energy": "O 58%, As 39%", "motion": "bends AsO₄ groups"}, {"frequency_cm-1": 384, "symmetry": "A2g", "relative_intensity": null, "raman_active": false, "kinetic_energy": "O 78%, As 22%", "motion": "bends AsO₄ groups"}, {"frequency_cm-1": 399, "symmetry": "Eg", "relative_intensity": null, "raman_active": true, "kinetic_energy": "O 63%, As 29%", "motion": "bends AsO₄ groups"}, {"frequency_cm-1": 402, "symmetry": "A1u", "relative_intensity": null, "raman_active": false, "kinetic_energy": "O 98%", "motion": "bends AsO₄ groups"}, {"frequency_cm-1": 415, "symmetry": "A1g", "relative_intensity": null, "raman_active": true, "kinetic_energy": "O 86%", "motion": "bends AsO₄ groups"}, {"frequency_cm-1": 460, "symmetry": "A2u (∥ c)", "relative_intensity": 1, "raman_active": false, "kinetic_energy": "O 67%, As 33%", "motion": "bends AsO₄ groups"}, {"frequency_cm-1": 468, "symmetry": "Eg", "relative_intensity": null, "raman_active": true, "kinetic_energy": "O 68%, As 30%", "motion": "bends AsO₄ groups"}, {"frequency_cm-1": 475, "symmetry": "Eu (⊥ c)", "relative_intensity": 6, "raman_active": false, "kinetic_energy": "O 71%, As 26%", "motion": "bends AsO₄ groups"}, {"frequency_cm-1": 491, "symmetry": "A2g", "relative_intensity": null, "raman_active": false, "kinetic_energy": "O 72%, As 24%", "motion": "bends AsO₄ groups"}, {"frequency_cm-1": 819, "symmetry": "Eu (⊥ c)", "relative_intensity": 100, "raman_active": false, "kinetic_energy": "O 85%", "motion": "stretches As–O antisymmetrically"}, {"frequency_cm-1": 823, "symmetry": "A1g", "relative_intensity": null, "raman_active": true, "kinetic_energy": "O 84%, As 16%", "motion": "stretches As–O antisymmetrically"}, {"frequency_cm-1": 830, "symmetry": "Eg", "relative_intensity": null, "raman_active": true, "kinetic_energy": "O 84%, As 16%", "motion": "stretches As–O antisymmetrically"}, {"frequency_cm-1": 837, "symmetry": "A2u (∥ c)", "relative_intensity": 62, "raman_active": false, "kinetic_energy": "O 83%, As 17%", "motion": "stretches As–O antisymmetrically"}, {"frequency_cm-1": 842, "symmetry": "Eu (⊥ c)", "relative_intensity": 27, "raman_active": false, "kinetic_energy": "O 85%", "motion": "stretches As–O antisymmetrically"}, {"frequency_cm-1": 843, "symmetry": "Eg", "relative_intensity": null, "raman_active": true, "kinetic_energy": "O 87%", "motion": "stretches As–O antisymmetrically"}, {"frequency_cm-1": 847, "symmetry": "A2g", "relative_intensity": null, "raman_active": false, "kinetic_energy": "O 84%, As 16%", "motion": "stretches As–O antisymmetrically"}, {"frequency_cm-1": 857, "symmetry": "Eu (⊥ c)", "relative_intensity": 0, "raman_active": false, "kinetic_energy": "O 85%, As 15%", "motion": "stretches As–O antisymmetrically"}, {"frequency_cm-1": 858, "symmetry": "Eg", "relative_intensity": null, "raman_active": true, "kinetic_energy": "O 85%", "motion": "stretches As–O antisymmetrically"}, {"frequency_cm-1": 932, "symmetry": "A1u", "relative_intensity": null, "raman_active": false, "kinetic_energy": "O 97%", "motion": "stretches As–O"}, {"frequency_cm-1": 938, "symmetry": "Eg", "relative_intensity": null, "raman_active": true, "kinetic_energy": "O 99%", "motion": "stretches As–O symmetrically"}, {"frequency_cm-1": 942, "symmetry": "Eu (⊥ c)", "relative_intensity": 1, "raman_active": false, "kinetic_energy": "O 100%", "motion": "stretches As–O symmetrically"}, {"frequency_cm-1": 977, "symmetry": "A1g", "relative_intensity": null, "raman_active": true, "kinetic_energy": "O 100%", "motion": "stretches As–O symmetrically"}, {"frequency_cm-1": 1002, "symmetry": "A2u (∥ c)", "relative_intensity": 0, "raman_active": false, "kinetic_energy": "O 88%", "motion": "stretches As–O antisymmetrically"}, {"frequency_cm-1": 1006, "symmetry": "A1u", "relative_intensity": null, "raman_active": false, "kinetic_energy": "O 89%", "motion": "stretches As–O antisymmetrically"}, {"frequency_cm-1": 1014, "symmetry": "A2g", "relative_intensity": null, "raman_active": false, "kinetic_energy": "O 86%", "motion": "stretches As–O antisymmetrically"}]}, "ground_state": {"method": "r²SCAN", "program": "dft", "energy_above_hull_meV_per_atom": 0, "magnetic_order": "none"}, "notes_on_the_results": {"notes": ["The Born charges, as means over directions and each element's atoms, are 1.35 for Cs, 5.70 for Hf, 4.09 for As and −2.09 for O. A line's dipole needn't follow from the mean Born charges, since their principal values run from −4.18 to −1.07 for O."]}, "run_times": {"this_property": ["r²SCAN DFPT Γ-point phonons, permittivity and Born charges with their ground state (36 atoms, 16 k-points, further k-points of its own for the field's response): 6.5 min on 4 vCPUs (AMD EPYC)."]}}